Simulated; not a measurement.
{"formula": "SrThS3", "space_group": "Pnma", "property": "electric field gradients and quadrupole couplings", "method": {"name": "r²SCAN+rVV10", "program": "dft", "known_error": "In our tests on 74 crystals, 83 quadrupole couplings of various elements lay typically 10% from the measured ones, and within 25% four times in five, though small ones can be far off."}, "notes": ["The gradients are for atoms at rest. Vzz is the tensor's principal value of largest size. A coupling is the size of eQVzz/h, for the isotope's tabulated quadrupole moment Q (Stone, IAEA, INDC(NDS)-0833, 2021). A site's number counts its element's sites in the structure's order.", "Spin–orbit coupling is left out, which can move the gradients at and beside Th. In our tests it moved some heavy elements' by next to nothing, and Bi's in Bi₂Se₃ by over half.", "We haven't compared a gradient at Th with measurement, so the known error doesn't cover it.", "The remaining notes are on the crystal's structure and ground state.", "The gap in r²SCAN+rVV10 is typically 20 to 30% too narrow, by our tests."], "caution": "Some of these results are doubtful; see the notes after them.", "structure": {"cell": {"a": 7.587, "b": 4.199, "c": 15.846}, "sites": [["Sr", "4c", 0.1297, 0.25, 0.2081], ["Th", "4c", 0.2597, 0.25, 0.9551], ["S", "4c", 0.013, 0.25, 0.4037], ["S", "4c", 0.1612, 0.25, 0.7883], ["S", "4c", 0.3706, 0.25, 0.5566]], "relaxed_in": "r²SCAN+rVV10", "starting_structure": "a calculated one from the Alexandria database"}, "values": {"sites": {"Sr": {"Vzz_1e21_V_per_m2": 4.46, "asymmetry": 0.99, "isotope": "87Sr", "quadrupole_coupling_size_MHz": 32.9, "highest_NQR_line_MHz": 5.03}, "Th": {"Vzz_1e21_V_per_m2": -10.7, "asymmetry": 0.27, "isotope": "229Th", "quadrupole_coupling_size_MHz": 805, "highest_NQR_line_MHz": 238}, "S1": {"Vzz_1e21_V_per_m2": -1.5, "asymmetry": 0.71, "Vzz_axis": "along b", "isotope": "33S", "quadrupole_coupling_size_MHz": 2.51, "highest_NQR_line_MHz": 1.36}, "S2": {"Vzz_1e21_V_per_m2": 2.64, "asymmetry": 0.31, "Vzz_axis": "along b", "isotope": "33S", "quadrupole_coupling_size_MHz": 4.43, "highest_NQR_line_MHz": 2.25}, "S3": {"Vzz_1e21_V_per_m2": -1.51, "asymmetry": 0.32, "Vzz_axis": "at 84° to its shortest bond (to Th)", "isotope": "33S", "quadrupole_coupling_size_MHz": 2.53, "highest_NQR_line_MHz": 1.29}}}, "ground_state": {"method": "r²SCAN+rVV10", "program": "dft", "energy_above_hull_meV_per_atom": 25, "magnetic_order": "none"}, "notes_on_the_results": {"notes": ["By Löwdin's projections, S1's p orbital along the axis of Vzz holds 1.56 electrons, and the two across it 1.55 each on average; S2's p orbital along the axis of Vzz holds 1.58 electrons, and the two across it 1.59 each on average; S3's p orbital along the axis of Vzz holds 1.58 electrons, and the two across it 1.54 each on average. These counts move charge from anions to cations, so they compare only between sites with like neighbours, and to about 0.03 electron. In our tests an imbalance of under 0.2 electron followed the gradient poorly.", "Where the asymmetry is near 1, Vzz's sign and axis say little."]}, "run_times": {"this_property": ["r²SCAN+rVV10 single point with electric field gradients (20 atoms, 80 k-points): 11 s on 16 vCPUs (Intel Xeon).", "r²SCAN+rVV10 single point (20 atoms, 80 k-points): 9 s on 16 vCPUs (AMD EPYC).", "Together these used 5.3 vCPU-minutes."]}}